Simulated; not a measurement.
{"formula": "Ba3Ca5", "space_group": "R-3m", "property": "plasma frequency and Fermi velocity", "method": {"name": "r²SCAN", "program": "The DFT code and BoltzTraP2 26.3.1", "known_error": "In our tests on 28 metals, its plasma frequencies missed the measured ones by 13% in the median and were mostly too high, most of all in the magnets Fe and FeSn, at 1.7 and 2.6 times the measured."}, "notes": ["BoltzTraP2 interpolated the bands from 5408 irreducible k-points. The sums over the Fermi surface are at 300 K, without spin–orbit coupling. The plasma frequency is Drude's, unscreened. All electrons are taken to have one mean free path λ, which isn't calculated. Correlations that make electrons heavier are left out.", "These are the figures of the magnetic order that is given, and can change much with that order."], "caution": "The crystal's structure or ground state is in some doubt; see the notes after the results.", "values": {"plasma_frequency_eV": 1.43, "rms_fermi_velocity_1e5_m_per_s": 2.19, "resistivity_times_mean_free_path_1e-16_ohm_m2": 58.2, "lowest_plasma_frequency_eV": 0.34, "highest_plasma_frequency_eV": 1.74, "resistivity_times_mean_free_path_along_best_axis_1e-16_ohm_m2": 39.8, "resistivity_times_mean_free_path_along_worst_axis_1e-16_ohm_m2": 764}, "structure": {"cell": {"a": 4.149, "c": 81.591}, "sites": [["Ba", "3a", 0, 0, 0], ["Ba", "6c", 0, 0, 0.3805], ["Ca", "3b", 0, 0, 0.5], ["Ca", "6c", 0, 0, 0.1279], ["Ca", "6c", 0, 0, 0.2442]], "relaxed_in": "r²SCAN", "starting_structure": "a calculated one from the Alexandria database"}, "ground_state": {"method": "r²SCAN", "program": "dft", "energy_above_hull_meV_per_atom": 36, "magnetic_order": "antiferromagnetic"}, "repeats": [{"of": "a sum over the Fermi surface", "report": ["It gave no result. The electrons did not reach self-consistency."]}], "notes_on_the_results": {"notes": ["The plasma frequency is 1.74 eV in the ab plane and 0.34 along c, with a root mean square of 1.43. On their own k-mesh, these sums have 0.83 states per eV and atom at the Fermi level.", "The resistivity times λ is 39.8 × 10⁻¹⁶ Ω m² in the ab plane and 764 along c, with a harmonic mean of 58.2.", "The remaining notes are on the crystal's structure and ground state.", "Another structure of this formula, one from Alexandria in space group P4mm, lies 24 meV per atom below the crystal.", "DFT often gives a metal weak moments that the real one lacks, so this one's may not be real."]}, "run_times": {"this_property": ["r²SCAN single point with band energies, 22 runs (16 atoms, 169 k-points, spin-polarised): from 45 s (bands at 16 k-points) to 15 min (bands at 676 k-points) on 16 vCPUs, summing to 2.3 h.", "BoltzTraP2, band interpolation and Boltzmann transport, 6 runs (16 atoms): from 4 s (40 bands, 16 irreducible k-points) to 42 s (46 bands, 2,041 irreducible k-points) on 4 vCPUs (Intel Xeon), summing to 72 s.", "BoltzTraP2, band interpolation and Boltzmann transport (16 atoms, 46 bands, 5,408 irreducible k-points): 2.4 min on 32 vCPUs (AMD EPYC).", "Together these used 37 vCPU-hours."]}}